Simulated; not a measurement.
{"formula": "ZrFeCo2", "space_group": "R-3m", "property": "magnetic moments under pressure", "method": {"name": "r²SCAN, from cells of slightly less and more volume with the shape and atoms relaxed, at 0 K", "program": "dft", "known_error": "In our tests of r²SCAN on three strongly magnetic metals, the net moment's fall with pressure was within 12% of the measured one in two of them, but three times too small in YFe₂, and in 29 crystals whose d ln m/d ln V was 1 or more, another meta-GGA found no magnetic order in half, and typically differed by a factor of two in the rest."}, "notes": ["The remaining notes are on the crystal's structure and ground state.", "r²SCAN puts the magnetic metals Cr, Fe and Co too low in energy beside many of their compounds, so one that has been made can seem unstable, most of all where that element is among its competing phases.", "r²SCAN can give a metal moments that are too large, or that the real one lacks, and can choose the wrong order."], "values": {"log_moment_slope_with_log_volume": 1.21, "hydrostatic_bulk_modulus_GPa": 153}, "structure": {"cell": {"a": 4.944, "c": 23.235}, "sites": [["Zr", "3a", 0, 0, 0], ["Zr", "6c", 0, 0, 0.1409], ["Fe", "3b", 0, 0, 0.5], ["Fe", "6c", 0, 0, 0.3343], ["Co", "18h", 0.1646, 0.8354, 0.2497]], "relaxed_in": "r²SCAN", "starting_structure": "a calculated one from the Alexandria database"}, "ground_state": {"method": "r²SCAN", "program": "dft", "energy_above_hull_meV_per_atom": 75, "magnetic_order": "ferrimagnetic"}, "notes_on_the_results": {"notes": ["With 2% less and more volume (steps of 0.02 in ln V), and the shape and atoms relaxed, in the same magnetic order, the pressure changes by +3.20 and −2.94 GPa, which is a bulk modulus of 153 GPa. Each 1% of volume changes a by 0.36% and c by 0.27%.", "The integral of the spin density's size, which is 1.78 μB per atom, changes by −2.44% when squeezed and by +2.39% when stretched, so d ln m/d ln V is 1.21. The net moment changes by −0.122 and +0.119 μB per formula unit."]}, "run_times": {"this_property": ["r²SCAN relaxation in a fixed cell, 5 runs (12 atoms, 500 k-points, spin-polarised, 3 steps): 33 s to 1.7 min each on 16 vCPUs (Intel Xeon), summing to 4.3 min."]}}